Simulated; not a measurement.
{"title": "Self-diffusion of Nb in hexagonal NbN, by Nb vacancies", "series": ["Guests in hexagonal NbN, on the Nb site"], "method": "Plane-wave PAW DFT in our DFT code, in a neutral periodic cell of the ideal crystal, of fixed size, at 0 K, with no zero-point energy or spin–orbit coupling. The learned potential PET-OMat-S 1.0 proposed starting structures, and gives none of the values. r²SCAN relaxed them with quicker settings: a 2×2×2 k-mesh, a smearing of 0.2 eV, coarser grids, larger cores for a host's late metals, and plane waves that fade out around 390 eV. r²SCAN's energies are single points at those structures, on a 6×6×6 mesh (interpolated from a coarser one) with that cutoff at 510 eV and a search for lower electronic and magnetic states, and are extrapolated from a smearing of 0.1 eV to none. PBEsol, RPBE and optB86b-vdW gave single points on the coarse mesh, with spin only where r²SCAN has moments and with those structures stretched to each one's own lattice, and take r²SCAN's correction for the mesh.", "search": "The potential found 9 forms and tried 46 paths between them. r²SCAN then made 10 relaxations, screened the saddles that could matter by single points, and made 7 climbing-image elastic bands, from bent starts. No saddle's vibrations were calculated. The search allows one vacancy, within 5.2 Å of the guest, and at most one host atom on a wrong site, so it leaves out clusters of vacancies. This is diffusion through the perfect lattice, while in a real film grain boundaries are often much faster.", "definitions": "The guest is one marked atom of the host's. The migration barrier is the highest saddle of the lowest path found on which the guest can travel without end, over the defect's lowest form. The activation energy also has the cost of making the vacancy. A removed host atom goes to a reservoir at either of two limits. Each is where the host meets that pure element (body-centred cubic Nb; N₂ gas) or, if that comes first, where the other element's vacancies cost nothing. Each method has its own limits, which are named as in r²SCAN. These are outer bounds, which ignore antisites, the host's other compounds and any that the guest would form. A relaxation volume is by how much the defect would swell the crystal at a fixed shape (which the bulk modulus also assumes), and directions are on the conventional cell's three axes.", "known_errors": "Against measurements, the main method's activation energies with equilibrium vacancies, taken at a pure element's chemical potential or midway between the two and not at these records' narrower limits, were 51% off on average (2.25 eV, and at worst 101% too high, for Mo in MoSi₂) for 10 cases in TiC, ZrC, NbC, NiAl, MoSi₂, TiSi₂, CoSi₂ and TiN, and 9 were too high. That misses our mark for the values. The other functionals erred alike. The cell's size and the search's limits explain a part. The rest, which wasn't tested, is probably that real samples are off stoichiometry, and diffuse by clusters of defects or along boundaries. So diffusion in a real film may be many decades faster. The barrier wasn't checked apart from the other terms. In tests, a final mesh 1.6 times as dense moved 9 barriers by 0.01 eV on average (0.4% of their size, and 0.03 eV at most), and 21 vacancies' formation energies by 0.03 eV on average (1.4% of their size, and 0.13 eV at most). Cells of twice the size moved 14 barriers by 0.09 eV on average (3.0% of their size, and 0.39 eV at most), and 12 vacancies' formation energies by 0.07 eV on average (2.3% of their size, and 0.29 eV at most). VASP in our DFT code's place moved 7 barriers by 0.01 eV on average (0.3% of their size, and 0.02 eV at most), and 4 vacancies' formation energies by 0.01 eV on average (0.3% of their size, and 0.02 eV at most). The search can miss a lower path or form. Of 53 routes that a test searched again, twice as hard and with other potentials, 4 ended with a saddle or a resting form over 0.1 eV lower, and 2 with one that much higher, by up to 23% of the barrier. ", "host": {"name": "hexagonal NbN", "structure": "WC type", "space_group": "P-6m2 (187)", "r²SCAN lattice constants, Å": [2.953, 2.953, 2.876], "r²SCAN bulk modulus, GPa": 332, "supercell": "128 sites, at least 11.5 Å from their images", "formation energy, eV per atom": {"r²SCAN": -1.33, "PBEsol": -1.33, "RPBE": -0.95, "optB86b-vdW": -1.34}, "r²SCAN mean Bader charges, e": {"Nb": 1.59, "N": -1.59}, "r²SCAN chemical potentials, in eV from the pure elements'": {"Nb-rich": {"Nb": 0.0, "N": -2.66}, "N-rich": {"Nb": -2.66, "N": 0.0}}}, "values": {"migration barrier, eV": {"r²SCAN": 3.14, "PBEsol": 3.16, "RPBE": 2.97, "optB86b-vdW": 3.11}, "vacancy's formation energy, eV": {"against pure Nb": {"r²SCAN": 3.69, "PBEsol": 3.69, "RPBE": 3.07, "optB86b-vdW": 3.71}, "Nb-rich": {"r²SCAN": 3.69, "PBEsol": 3.69, "RPBE": 3.07, "optB86b-vdW": 3.71}, "N-rich": {"r²SCAN": 1.03, "PBEsol": 1.03, "RPBE": 1.17, "optB86b-vdW": 1.04}}, "activation energy with equilibrium vacancies, eV": {"Nb-rich": {"r²SCAN": 6.83, "PBEsol": 6.85, "RPBE": 6.05, "optB86b-vdW": 6.82}, "N-rich": {"r²SCAN": 4.17, "PBEsol": 4.19, "RPBE": 4.14, "optB86b-vdW": 4.15}}, "directions": "That barrier is for travel in all three dimensions.", "agreement": "r²SCAN, PBEsol, RPBE and optB86b-vdW put the migration barrier from 2.97 to 3.16 eV, a spread of 6% of r²SCAN's value."}, "rates": {"about": "Each is log₁₀ of a rate in s⁻¹, as ν exp(−E/kT) with that functional's energy. ν is 4.4 THz, the frequency in a sine-shaped well of the limiting hop's r²SCAN height, length and mass. That leaves out the entropy and the number of equivalent hops, which can add two or more decades, and an error of 0.1 eV is 0.75 decades at 400 °C.", "one vacancy's passages over the highest saddle": {"100 °C": {"r²SCAN": -29.8, "PBEsol": -30.0, "RPBE": -27.5, "optB86b-vdW": -29.4}, "400 °C": {"r²SCAN": -10.9, "PBEsol": -11.0, "RPBE": -9.6, "optB86b-vdW": -10.6}, "800 °C": {"r²SCAN": -2.1, "PBEsol": -2.2, "RPBE": -1.3, "optB86b-vdW": -2.0}}}, "the lowest form, in r²SCAN": {"form": "The guest is on a site of Nb, 0.14 Å from its centre. Empty site: Nb (2.7 Å from the guest).", "guest's nearest atoms' distances, Å": {"N": [2.2, 2.21, 2.21, 2.3, 2.3, 2.3]}, "guest's Bader charge, e": 1.67, "guest's Bader volume, Å³": 12.1, "guest's moment, μB": 0.0, "relaxation volume, Å³": -4.8, "atoms around the guest (x y z from it, Å)": "N 1.57 -0.91 1.25; N 0.00 1.82 1.25; N -1.57 -0.91 1.25; N 1.46 -0.84 -1.56; N -1.46 -0.84 -1.56; N 0.00 1.69 -1.56; Nb 1.49 -2.55 -0.14; Nb 2.96 -0.01 -0.14; Nb -1.49 -2.55 -0.14; Nb 1.47 2.57 -0.14; Nb -1.47 2.57 -0.14; Nb -2.96 -0.01 -0.14; Nb 0.00 0.00 -3.02"}, "the highest saddle, in r²SCAN": {"on a hop in which": "an atom of Nb moves 2.88 Å", "that atom's nearest atoms' distances, Å": {"N": [1.98, 1.98, 2.47, 2.47, 2.47, 2.47], "Nb": [2.5]}, "guest's nearest atoms' distances, Å": {"N": [2.16, 2.2, 2.24, 2.25, 2.27, 2.27]}, "guest's Bader charge, e": 1.66, "guest's Bader volume, Å³": 11.7, "guest's moment, μB": 0.03, "relaxation volume, Å³": -2.1, "atoms around the guest (x y z from it, Å)": "N -0.06 1.76 1.25; N -1.54 -0.89 1.31; N 1.57 -0.80 1.38; N -1.45 -0.84 -1.50; N 1.49 -0.84 -1.49; N 0.03 1.71 -1.50; Nb -2.93 0.00 -0.07; Nb -1.46 -2.55 -0.07; Nb 0.02 0.01 -2.95; Nb 1.51 -2.53 -0.06; Nb -1.47 2.57 -0.08; Nb 1.49 2.59 0.00; Nb 2.99 0.00 -0.06; Nb 1.01 1.14 2.81"}, "path": {"about": "Energies here are r²SCAN's with the quicker settings, over form A, which is the lowest with the final ones. These hops can be repeated without end, and each round advances the guest by 2.88 Å along [0 0 1] on average.", "forms": {"A": {"energy, eV": 0.0, "form": "The guest is on a site of Nb, 0.14 Å from its centre. Empty site: Nb (2.7 Å from the guest)."}, "B": {"energy, eV": 1.88, "form": "The guest lies off the sites, 1.43 Å from the nearest. Empty sites: Nb (1.4 Å from the guest), Nb (1.4 Å from the guest)."}, "C": {"energy, eV": 0.0, "form": "The guest is on a site of Nb, 0.01 Å from its centre. Empty site: Nb (4.1 Å from the guest)."}, "D": {"energy, eV": 1.88, "form": "The guest is on a site of Nb, 0.02 Å from its centre. Empty or shared sites: Nb (2.9 Å from the guest), Nb (4.1 Å from the guest). An atom of Nb (3.3 Å from the guest) lies off the sites, 1.97 Å from an atom of N."}, "E": {"energy, eV": 0.0, "form": "The guest is on a site of Nb, 0.04 Å from its centre. Empty site: Nb (2.9 Å from the guest)."}}, "hops": [{"from": "A", "to": "B", "in which": "the guest moves 1.31 Å", "top, eV": 1.92}, {"from": "B", "to": "A", "in which": "the guest moves 1.31 Å", "top, eV": 1.92}, {"from": "A", "to": "C", "in which": "an atom of Nb moves 2.88 Å", "top, eV": 3.12}, {"from": "C", "to": "D", "in which": "an atom of Nb moves 1.29 Å", "top, eV": 1.92}, {"from": "D", "to": "E", "in which": "an atom of Nb moves 1.3 Å", "top, eV": 1.92}, {"from": "E", "to": "D", "in which": "an atom of Nb moves 1.3 Å", "top, eV": 1.92}, {"from": "D", "to": "C", "in which": "an atom of Nb moves 1.29 Å", "top, eV": 1.92}, {"from": "C", "to": "A", "in which": "an atom of Nb moves 2.88 Å", "top, eV": 3.12}]}, "run_times": ["r²SCAN relaxation of the perfect supercell, in our DFT code (128 atoms): 78 s on 16 vCPUs (AMD EPYC).", "r²SCAN single points at the full cutoff, on the fine mesh with a search for lower electronic states, and on the coarse mesh, in our DFT code, 8 runs (127 to 128 atoms): 542 to 2,227 s each on 16 vCPUs (AMD EPYC, Intel Xeon).", "single points in PBEsol, RPBE, optB86b-vdW, in our DFT code, 3 runs (127 to 128 atoms): 111 to 5,985 s each on 8 vCPUs (AMD EPYC, Intel Xeon).", "relaxations of a reference crystal or molecule in each functional, in our DFT code, 6 runs (1 to 2 atoms): 7 to 19 s each on 8 vCPUs (AMD EPYC).", "a search for forms and paths with the learned potential PET-OMat-S 1.0, which only proposes structures (127 atoms): 699 s on 8 vCPUs (AMD EPYC).", "a stretch of the search for the lowest path, which is many r²SCAN relaxations and elastic bands, in our DFT code, 5 runs (127 atoms): 2 to 5,347 s each on 16 vCPUs (AMD EPYC).", "a search for single sites' forms with the learned potential PET-OMat-S 1.0, which only proposes structures (127 atoms): 329 s on 4 vCPUs (AMD EPYC).", "r²SCAN relaxations of one site, in our DFT code (127 atoms): 106 s on 8 vCPUs (AMD EPYC)."]}